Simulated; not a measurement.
{"formula": "AgScO2", "space_group": "R-3m", "property": "point defect", "of": {"defect": "interstitial H"}, "method": {"name": "DD-RSH-CAM supercell at one k-point, with the atoms held where r²SCAN left them after a search in PBEsol, and corrected for its size", "program": "VASP 6.6.1, with our DFT code for the band gap and the permittivities, and pydefect 0.10.1 for the correction", "known_error": "Hydrogen's levels were 0.13 eV from measured ones on average in eight semiconductors, though in wide gaps it came out deep where a shallow state is also seen."}, "notes": ["Charges from +1 to −1 were calculated, in a supercell of 64 atoms whose images lie 9.7 Å apart. There, at one mean-value k-point, away from Γ, VASP relaxed eleven defect structures with PBEsol, and then, with r²SCAN, the best at each charge that the defect held. A relaxation stops, often at its first step in the second functional, once it is predicted to gain under 4 meV more in the first or 8 meV in the second, and that gain is counted. One that runs out of steps may have up to 50 meV left. The size correction (after Kumagai and Oba) uses a static permittivity of 8.4 to 14.1 by axis.", "Only its likeliest places were calculated, so a lower one may have been missed. Only the nearest neighbours are listed, so longer bonds may be left out.", "In our tests on nine oxides of Zn, Cd or main-group metals, DD-RSH-CAM's gap was always wider than the measured one, by 0.7 eV on average. So this gap may be too wide, and levels may lie nearer one edge or both than is given.", "The remaining notes are on the crystal's structure and ground state.", "r²SCAN puts Cu's and Ag's filled d levels too high, so such a compound's gap is typically 0.8 to 1.5 eV too narrow, and can close."], "structure": {"cell": {"a": 3.204, "c": 18.604}, "sites": [["Ag", "3a", 0, 0, 0], ["Sc", "3b", 0, 0, 0.5], ["O", "6c", 0, 0, 0.1116]], "relaxed_in": "r²SCAN", "starting_structure": "a calculated one from the Materials Project"}, "values": {"host_band_gap_eV": 4.24, "stable_charges": [1, -1], "transition_levels": [{"charges": "+1/-1", "above_valence_band_eV": 3.2, "below_conduction_band_eV": 1.04}]}, "ground_state": {"method": "r²SCAN", "program": "our DFT code", "energy_above_hull_meV_per_atom": 0, "magnetic_order": "none"}, "notes_on_the_results": {"notes": ["VASP then ran DD-RSH-CAM on three of the defect's structures and on the perfect cell, with the atoms held. Those are the states that were stable in r²SCAN or might become so, and the hybrid hasn't tested any other charge. The valence-band top is the perfect cell's highest level, moved by r²SCAN's step from its k-point to the true top, and the gap of 4.2 eV is DD-RSH-CAM's by our DFT code. DD-RSH-CAM's share of exact exchange falls from 100% at short range to 19% at long range, which is the inverse of the crystal's electronic permittivity, and is half way between at 0.3 Å.", "As the Fermi level rises through the gap, the defect's charge goes from +1 to −1. (+1/−1) lies 3.20 eV above the valence-band top and 1.04 eV below the conduction-band bottom. It takes more than one electron at once (negative U), and there the charge 0 lies 0.55 eV higher.", "Counting from the valence-band top, the study from r²SCAN's energies, in HSE06's gap of 3.5 eV, has (+1/−1) at 2.44 eV. That puts (+1/−1) 1.07 eV below HSE06's conduction-band bottom.", "At a charge of +1, it has 1 O at 0.98 Å. At a charge of −1, it has 3 Ag at 1.87 Å."]}, "run_times": {"this_property": ["Our DFT code, r²SCAN DFPT permittivity and Born charges with their ground state (4 atoms, 196 k-points, further k-points of its own for the field's response): 12 s on 4 vCPUs (AMD EPYC).", "Our DFT code, RPA@r²SCAN dielectric matrix at one q-point with its ground state (4 atoms, 16 k-points, 495 empty bands, 150 eV screening cutoff): 4 s on 4 vCPUs (AMD EPYC).", "Our DFT code, DD-RSH-CAM single point (4 atoms, 196 k-points): 16 s on 16 vCPUs (AMD EPYC).", "Our DFT code, DD-RSH-CAM's screened stand-in single point with band energies, 2 runs (4 atoms, 196 k-points): 18 s (bands at 1 k-point) and 23 s (bands at 2 k-points) on 16 vCPUs (AMD EPYC).", "Our DFT code, r²SCAN single point (4 atoms, 196 k-points): 5 s on 4 vCPUs (AMD EPYC).", "Our DFT code, HSE06 single point with band energies, 2 runs (4 atoms, 196 k-points): 13 s (bands at 1 k-point) and 21 s (bands at 2 k-points) on 16 vCPUs (AMD EPYC).", "Our DFT code, r²SCAN single point with band energies (4 atoms, 432 k-points, bands at 4 k-points): 6 s on 4 vCPUs (AMD EPYC).", "Our DFT code, r²SCAN DFPT Γ-point phonons, permittivity and Born charges with their ground state (4 atoms, 196 k-points, further k-points of its own for the field's response): 20 s on 4 vCPUs (AMD EPYC).", "pydefect, finite-size charge corrections, 13 runs: 2 to 3 s each on 4 vCPUs (AMD EPYC), summing to 38 s.", "Its runs, timed or not, include those on the perfect crystal, and the semilocal search for the defect's structures."]}}